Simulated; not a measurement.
{"formula": "MgBr2", "space_group": "P-3m1", "property": "one free layer's structure and bands, and the energy to peel it off the crystal", "method": {"name": "r²SCAN+rVV10, with HSE06 for the gap that is marked so", "program": "dft", "known_error": "In our tests its exfoliation energies lay within the wide scatter of measurements for three crystals and 35% under the one measurement for a fourth, the gaps of 11 monolayers were on average a fifth narrower than tunnelling spectra give on a substrate (which itself narrows them), and the ionisation energies of three dichalcogenides were within 0.15 eV of the usual values on a substrate, so that with the narrow gaps their affinities came out 0.4 to 0.6 eV too large, while wide-gap BN's ionisation energy was 1.5 eV too small. Those tests were all without HSE06."}, "notes": ["The layer's values leave out spin–orbit coupling.", "The shortest contact between the crystal's layers is Br–Br.", "The layer was relaxed with about 14 Å of vacuum between its images, keeping its symmetry, and wasn't tested for distortions or unstable vibrations. Its cell is converged to about 0.3% by its stress, with any steps made between relaxations in fixed cells.", "The space group and the ground state are the bulk crystal's, as are the sizes of the errors in the later notes, though their warnings about the method hold for the layer too.", "The remaining notes are on the crystal's structure and ground state.", "The gap of a halide in r²SCAN+rVV10 is typically 25 to 35% too narrow, by our tests."], "caution": "Some of these results are doubtful; see the notes after them.", "values": {"exfoliation_energy_meV_per_Å2": 11.6, "exfoliation_energy_meV_per_atom": 49, "layer_band_gap_eV": 5.75, "layer_gap_is_direct": true, "layer_valence_top_at": "Γ", "layer_conduction_bottom_at": "Γ", "layer_band_gap_hse06_eV": 6.11, "layer_ionisation_energy_eV": 7.75, "layer_electron_affinity_eV": 1.99, "layer_magnetic_order": "none", "layer_thickness_between_outermost_nuclei_Å": 3.0, "layer_strain_when_freed_percent": 0.0, "layer_spacing_in_the_crystal_Å": 6.26, "shortest_contact_between_layers_Å": 3.94}, "structure": {"free_layer": {"layer_group_in_its_standard_setting": "p-3m1", "cell": {"a": 3.828, "b": 3.828, "gamma": 120.0}, "columns": ["element", "x", "y", "height_Å"], "atoms": [["Mg", 0.0, 0.0, 0.0], ["Br", 0.3333, 0.6667, -1.499], ["Br", 0.6667, 0.3333, 1.499]], "relaxed_in": "r²SCAN+rVV10"}, "bulk_crystal": {"cell": {"a": 3.828, "c": 6.262}, "sites": [["Mg", "1a", 0, 0, 0], ["Br", "2d", "1/3", "2/3", 0.2395]], "relaxed_in": "r²SCAN+rVV10", "starting_structure": "a calculated one from the Materials Project"}}, "ground_state": {"method": "r²SCAN+rVV10", "program": "dft", "energy_above_hull_meV_per_atom": 0, "magnetic_order": "none"}, "notes_on_the_results": {"notes": ["Where the edges lie is less sure than the gap, since other valleys may come close.", "In HSE06, by the DFT code, at the same positions and without spin–orbit coupling, the layer's gap is 6.11 eV, direct or nearly so. The crystal's gap in HSE06 is 5.58 eV."]}, "run_times": {"this_property": ["r²SCAN+rVV10 single point, 5 runs (3 atoms): from 5 s to 7 s (both of those: 180 k-points) on 4 vCPUs (AMD EPYC), summing to 31 s.", "r²SCAN+rVV10 relaxation in a fixed cell (3 atoms, 36 k-points, cell with vacuum, 2 steps): 5 s on 4 vCPUs (AMD EPYC).", "r²SCAN+rVV10 single point with band energies, 2 runs (3 atoms, 36 k-points, cell with vacuum): 7 s (bands at 38 k-points) and 7 s (bands at 7 k-points) on 4 vCPUs (AMD EPYC).", "HSE06 single point with band energies (3 atoms, 36 k-points, bands at 2 k-points, cell with vacuum): 9 s on 16 vCPUs (AMD EPYC).", "HSE06 single point (3 atoms, 75 k-points): 5 s on 16 vCPUs (AMD EPYC).", "Together these used 7.1 vCPU-minutes."]}}